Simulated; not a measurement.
{"formula": "Y5Si2Sb", "space_group": "I4/mcm", "property": "Bader charges", "method": {"name": "r²SCAN, with Bader's analysis of the density", "program": "our DFT code", "known_error": "In our tests on over 100 crystals, our DFT code's and VASP's mean charges of an element differed by 0.01 e in the median, and by about 0.3 e at most, in perchlorates, where our DFT code's match a calculation with all the electrons."}, "notes": ["Sites are numbered by element in the order of the structure's list, and are given only where an element's atoms differ by 0.05 e or more.", "A Bader charge is not an oxidation state: in a salt it's usually smaller, and in an alloy it also counts how the atoms share the space.", "Our own script averages the atoms' charges, and gives any maximum of the density on a bond between two like atoms of a non-metal or metalloid to those atoms.", "Electrons between the atoms, as in an electride, count as an atom's unless the density has a maximum there.", "The values leave out spin–orbit coupling.", "The remaining notes are on the crystal's structure and ground state.", "r²SCAN can give a metal moments that are too large, or that the real one lacks, and can choose the wrong order."], "values": {"mean_charges_e": {"Y": 1.38, "Si": -2.21, "Sb": -2.21}, "charges_of_unlike_sites_e": {"Y1": 1.43, "Y2": 1.37}, "mean_basin_volumes_Å3": {"Y": 19.1, "Si": 32.2, "Sb": 43.8}, "electrons_outside_the_atoms_per_formula_unit": 0.26}, "structure": {"cell": {"a": 7.782, "c": 13.63}, "sites": [["Y", "4c", 0, 0, 0], ["Y", "16l", 0.159, 0.659, 0.1402], ["Si", "8h", 0.3562, 0.8562, 0], ["Sb", "4a", 0, 0, 0.25]], "relaxed_in": "r²SCAN", "starting_structure": "a calculated one from the Alexandria database"}, "ground_state": {"method": "r²SCAN", "program": "our DFT code", "energy_above_hull_meV_per_atom": 34, "magnetic_order": "ferromagnetic"}, "notes_on_the_results": {"notes": ["The density has maxima away from the nuclei, whose 0.26 electrons per formula unit belong to no atom."]}, "run_times": {"this_property": ["Our DFT code, r²SCAN single point with Bader charges (16 atoms, 245 k-points, spin-polarised): 34 s on 16 vCPUs (AMD EPYC)."]}}